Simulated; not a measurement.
{"series": "The ions of TiCp₂₋ₙHₙ, in the gas", "what_changes": "the number of Cp ligands that H replaces, n", "about": "These values are gathered from the members' own records, and the series may have further members that aren't given here. A pair of members is compared in the methods that have both. The methods disagree on it if two put it in opposite orders, each by more than any stated margin, and it's otherwise too close to tell if one is within that margin. Signs are counted likewise. A percentage is null where the mean size is within the margin. Agreement between methods doesn't show that they're right.", "quantities": [{"quantity": "the vertical ionisation energy, in eV", "methods_and_checks": ["Single points in PySCF, in a triple-zeta basis with diffuse functions (quadruple zeta for CCSD(T)), on ωB97X-D3(BJ) structures, with a shared spin–orbit shift and, unless the value is vertical, zero-point energy. A member may never have been made. The check that follows covers only the members that are marked as within it. On 24 measured vertical ionisation energies of transition metals' compounds (d⁰ and d¹⁰ halides and oxides, metallocenes and two carbonyls), ωB97M-V is off by a mean of 0.22 eV (2.3%), which passes the limit of 5% that was set beforehand, as do its trends."], "members": [{"member": "TiCp2", "ωB97M-V": 5.93, "PBE0-D3(BJ)": 5.88, "r²SCAN-D4": 5.9, "B2GP-PLYP-D3(BJ)": 5.78}, {"member": "TiCpH", "ωB97M-V": 6.68, "PBE0-D3(BJ)": 6.63, "r²SCAN-D4": 6.59, "B2GP-PLYP-D3(BJ)": 6.63, "CCSD(T)": 6.7}, {"member": "TiH2", "ωB97M-V": 7.67, "PBE0-D3(BJ)": 7.71, "r²SCAN-D4": 7.73, "B2GP-PLYP-D3(BJ)": 7.75, "CCSD(T)": 7.68}], "agreement": {"margin": 0.05, "all methods": {"on_each_member's_sign": {"agree": 3, "disagree": 0}, "on_each_pair's_order": {"agree": 3, "disagree": 0}}, "PBE0-D3(BJ) against ωB97M-V": {"on_each_member's_sign": {"agree": 3, "disagree": 0}, "on_each_pair's_order": {"agree": 3, "disagree": 0}, "mean_difference": -0.02, "mean_absolute_difference_as_percent_of_the_mean_size": 0.7, "mean_absolute_difference_in_changes_between_members_as_percent_of_their_mean_size": 5.2}, "r²SCAN-D4 against ωB97M-V": {"on_each_member's_sign": {"agree": 3, "disagree": 0}, "on_each_pair's_order": {"agree": 3, "disagree": 0}, "mean_difference": -0.02, "mean_absolute_difference_as_percent_of_the_mean_size": 0.9, "mean_absolute_difference_in_changes_between_members_as_percent_of_their_mean_size": 8.6}, "B2GP-PLYP-D3(BJ) against ωB97M-V": {"on_each_member's_sign": {"agree": 3, "disagree": 0}, "on_each_pair's_order": {"agree": 3, "disagree": 0}, "mean_difference": -0.04, "mean_absolute_difference_as_percent_of_the_mean_size": 1.4, "mean_absolute_difference_in_changes_between_members_as_percent_of_their_mean_size": 13.2}, "CCSD(T) against ωB97M-V": {"on_each_member's_sign": {"agree": 2, "disagree": 0}, "on_each_pair's_order": {"agree": 1, "disagree": 0}, "mean_difference": 0.015, "mean_absolute_difference_as_percent_of_the_mean_size": 0.2, "mean_absolute_difference_in_changes_between_members_as_percent_of_their_mean_size": 1.0}}}, {"quantity": "the adiabatic ionisation energy, in eV", "methods_and_checks": ["Single points in PySCF, in a triple-zeta basis with diffuse functions (quadruple zeta for CCSD(T)), on ωB97X-D3(BJ) structures, with a shared spin–orbit shift and, unless the value is vertical, zero-point energy. A member may never have been made. Each ion has the lowest form that any start reached. Other isomers weren't searched for, and may lie lower. The check that follows covers only the members that are marked as within it. On 23 measured adiabatic ionisation energies of transition metals' compounds (small oxides, carbonyls, Cp compounds and three monofluorides), ωB97M-V is off by a mean of 0.22 eV (2.9%), which passes the limit of 5% that was set beforehand, as do its trends."], "members": [{"member": "TiCp2", "ωB97M-V": 5.84, "PBE0-D3(BJ)": 5.75, "r²SCAN-D4": 5.73, "B2GP-PLYP-D3(BJ)": 5.68}, {"member": "TiCpH", "ωB97M-V": 6.61, "PBE0-D3(BJ)": 6.57, "r²SCAN-D4": 6.54, "B2GP-PLYP-D3(BJ)": 6.59, "CCSD(T)": 6.63}, {"member": "TiH2", "note": "TiH2⁺ has 1 new H–H contact at a bonding distance (0.77 Å). So this value isn't comparable with an intact ion's.", "ωB97M-V": 6.9, "PBE0-D3(BJ)": 6.86, "r²SCAN-D4": 6.9, "B2GP-PLYP-D3(BJ)": 6.82, "CCSD(T)": 7.11}], "agreement": {"margin": 0.05, "all methods": {"on_each_member's_sign": {"agree": 3, "disagree": 0}, "on_each_pair's_order": {"agree": 3, "disagree": 0}}, "PBE0-D3(BJ) against ωB97M-V": {"on_each_member's_sign": {"agree": 3, "disagree": 0}, "on_each_pair's_order": {"agree": 3, "disagree": 0}, "mean_difference": -0.0567, "mean_absolute_difference_as_percent_of_the_mean_size": 0.9, "mean_absolute_difference_in_changes_between_members_as_percent_of_their_mean_size": 4.7}, "r²SCAN-D4 against ωB97M-V": {"on_each_member's_sign": {"agree": 3, "disagree": 0}, "on_each_pair's_order": {"agree": 3, "disagree": 0}, "mean_difference": -0.06, "mean_absolute_difference_as_percent_of_the_mean_size": 0.9, "mean_absolute_difference_in_changes_between_members_as_percent_of_their_mean_size": 10.4}, "B2GP-PLYP-D3(BJ) against ωB97M-V": {"on_each_member's_sign": {"agree": 3, "disagree": 0}, "on_each_pair's_order": {"agree": 3, "disagree": 0}, "mean_difference": -0.0867, "mean_absolute_difference_as_percent_of_the_mean_size": 1.3, "mean_absolute_difference_in_changes_between_members_as_percent_of_their_mean_size": 13.2}, "CCSD(T) against ωB97M-V": {"on_each_member's_sign": {"agree": 2, "disagree": 0}, "on_each_pair's_order": {"agree": 1, "disagree": 0}, "mean_difference": 0.115, "mean_absolute_difference_as_percent_of_the_mean_size": 1.7, "mean_absolute_difference_in_changes_between_members_as_percent_of_their_mean_size": 65.5}}}, {"quantity": "the adiabatic electron affinity, in eV", "methods_and_checks": ["Single points in PySCF, in a triple-zeta basis with diffuse functions (quadruple zeta for CCSD(T)), on ωB97X-D3(BJ) structures, with a shared spin–orbit shift and, unless the value is vertical, zero-point energy. A member may never have been made. Each ion has the lowest form that any start reached. Other isomers weren't searched for, and may lie lower. The check that follows covers only the members that are marked as within it. On 36 measured adiabatic electron affinities of transition metals' compounds (mostly oxides and carbonyls, with only two halides), ωB97M-V is off by a mean of 0.20 eV (9.8%), which passes the limit of 12% that was set beforehand, as do its trends."], "members": [{"member": "TiCp2", "note": "The lowest form found of TiCp2⁻ doesn't hold its electron in ωB97M-V."}, {"member": "TiCpH", "note": "TiCpH⁻ holds its electron so weakly that more diffuse functions might bind it markedly more. The doublet of TiCpH⁻ lies too close to its quartet to be sure of its spin.", "ωB97M-V": 0.18, "PBE0-D3(BJ)": 0.36, "r²SCAN-D4": 0.5, "B2GP-PLYP-D3(BJ)": 0.21, "CCSD(T)": 0.24}, {"member": "TiH2", "note": "It's within the check. The doublet of TiH2⁻ lies too close to its quartet to be sure of its spin.", "ωB97M-V": 0.54, "PBE0-D3(BJ)": 0.66, "r²SCAN-D4": 0.68, "B2GP-PLYP-D3(BJ)": 0.51, "CCSD(T)": 0.59}], "agreement": {"margin": 0.05, "all methods": {"on_each_member's_sign": {"agree": 2, "disagree": 0}, "on_each_pair's_order": {"agree": 1, "disagree": 0}}, "PBE0-D3(BJ) against ωB97M-V": {"on_each_member's_sign": {"agree": 2, "disagree": 0}, "on_each_pair's_order": {"agree": 1, "disagree": 0}, "mean_difference": 0.15, "mean_absolute_difference_as_percent_of_the_mean_size": 41.7, "mean_absolute_difference_in_changes_between_members_as_percent_of_their_mean_size": 16.7}, "r²SCAN-D4 against ωB97M-V": {"on_each_member's_sign": {"agree": 2, "disagree": 0}, "on_each_pair's_order": {"agree": 1, "disagree": 0}, "mean_difference": 0.23, "mean_absolute_difference_as_percent_of_the_mean_size": 63.9, "mean_absolute_difference_in_changes_between_members_as_percent_of_their_mean_size": 50.0}, "B2GP-PLYP-D3(BJ) against ωB97M-V": {"on_each_member's_sign": {"agree": 2, "disagree": 0}, "on_each_pair's_order": {"agree": 1, "disagree": 0}, "mean_difference": 0.0, "mean_absolute_difference_as_percent_of_the_mean_size": 8.3, "mean_absolute_difference_in_changes_between_members_as_percent_of_their_mean_size": 16.7}, "CCSD(T) against ωB97M-V": {"on_each_member's_sign": {"agree": 2, "disagree": 0}, "on_each_pair's_order": {"agree": 1, "disagree": 0}, "mean_difference": 0.055, "mean_absolute_difference_as_percent_of_the_mean_size": 15.3, "mean_absolute_difference_in_changes_between_members_as_percent_of_their_mean_size": 2.8}}}, {"quantity": "the peak of the total cross section for ionisation by electrons, in Å²", "methods_and_checks": ["The binary-encounter-Bethe (BEB) model, on PySCF's Hartree–Fock orbitals with its threshold moved to DFT's ionisation energy, or on G₀W₀'s levels from ωB97X-D3(BJ). Both have core potentials beyond Ne. On 1 measured peak cross section of a transition metal's compound, BEB on Hartree–Fock's levels is off by 0.30 Å² (2.0%), but that is too few to judge."], "members": [{"member": "TiCp2", "BEB on Hartree–Fock's levels": 25.7, "BEB on G₀W₀'s levels": 29.2}, {"member": "TiCpH", "BEB on Hartree–Fock's levels": 14.9, "BEB on G₀W₀'s levels": 16.6}, {"member": "TiH2", "BEB on Hartree–Fock's levels": 5.47, "BEB on G₀W₀'s levels": 5.83}], "agreement": {"BEB on G₀W₀'s levels against BEB on Hartree–Fock's levels": {"on_each_member's_sign": {"agree": 3, "disagree": 0}, "on_each_pair's_order": {"agree": 3, "disagree": 0}, "mean_difference": 1.85, "mean_absolute_difference_as_percent_of_the_mean_size": 12.1, "mean_absolute_difference_in_changes_between_members_as_percent_of_their_mean_size": 15.5}}}, {"quantity": "the mean static electronic polarisability, in Å³", "methods_and_checks": ["ωB97M-V without its VV10 term, in PySCF, with all electrons in x2c-TZVPPall and diffuse functions. The polarisability is the electronic part alone, from the dipole in small static fields. The check that follows covers only the members that are marked as within it. On 16 measured polarisabilities (of hydrides, halides, three metallocenes and OsO4), ωB97M-V is off by a mean of 0.31 Å³ (3.6%), which passes the limit of 6% that was set beforehand, as do its trends."], "members": [{"member": "TiCp2", "ωB97M-V": 19.5}, {"member": "TiCpH", "ωB97M-V": 14.3}, {"member": "TiH2", "ωB97M-V": 8.72}]}]}